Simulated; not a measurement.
{"formula": "TlTiWO5F", "space_group": "Ima2", "property": "electric field gradients and quadrupole couplings", "method": {"name": "r²SCAN", "program": "dft", "known_error": "In our tests on 74 crystals, 83 quadrupole couplings of various elements lay typically 10% from the measured ones, and within 25% four times in five, though small ones can be far off."}, "notes": ["The gradients are for atoms at rest. Vzz is the tensor's principal value of largest size. A coupling is the size of eQVzz/h, for the isotope's tabulated quadrupole moment Q (Stone, IAEA, INDC(NDS)-0833, 2021). A site's number counts its element's sites in the structure's order.", "Spin–orbit coupling is left out, which can move the gradients at and beside Tl and W. In our tests it moved some heavy elements' by next to nothing, and Bi's in Bi₂Se₃ by over half.", "We haven't compared a gradient at Tl and W with measurement, so the known error doesn't cover it.", "The remaining notes are on the crystal's structure and ground state.", "In a wide-gap oxide of Ti, V, Nb, Ta, Mo or W, the gap in r²SCAN is typically 0 to 15% below the measured edge of absorption, by our tests."], "structure": {"cell": {"a": 7.243, "b": 10.176, "c": 7.394}, "sites": [["Tl", "4b", 0.25, 0.1402, 0], ["Ti", "4b", 0.25, 0.7309, 0.358], ["W", "4a", 0, 0, 0.5907], ["O", "4b", 0.25, 0.064, 0.6171], ["O", "8c", 0.0634, 0.6218, 0.3005], ["O", "8c", 0.0658, 0.6269, 0.935], ["F", "4b", 0.25, 0.6815, 0.618]], "relaxed_in": "r²SCAN", "starting_structure": "a calculated one from the Materials Project"}, "values": {"sites": {"Tl": {"Vzz_1e21_V_per_m2": 11.7, "asymmetry": 0.53}, "Ti": {"Vzz_1e21_V_per_m2": 8.43, "asymmetry": 0.08, "Vzz_axis": "towards a neighbouring F", "isotope": "49Ti", "quadrupole_coupling_size_MHz": 50.4, "highest_NQR_line_MHz": 10.8}, "W": {"Vzz_1e21_V_per_m2": -13.6, "asymmetry": 0.49}, "O1": {"Vzz_1e21_V_per_m2": 3.89, "asymmetry": 0.06, "isotope": "17O", "quadrupole_coupling_size_MHz": 2.41, "highest_NQR_line_MHz": 0.722}, "O2": {"Vzz_1e21_V_per_m2": 1.99, "asymmetry": 0.38, "isotope": "17O", "quadrupole_coupling_size_MHz": 1.23, "highest_NQR_line_MHz": 0.359}, "O3": {"Vzz_1e21_V_per_m2": 1.55, "asymmetry": 0.52, "isotope": "17O", "quadrupole_coupling_size_MHz": 0.957, "highest_NQR_line_MHz": 0.274}, "F": {"Vzz_1e21_V_per_m2": 8.19, "asymmetry": 0.3}}}, "ground_state": {"method": "r²SCAN", "program": "dft", "energy_above_hull_meV_per_atom": 22, "magnetic_order": "none"}, "notes_on_the_results": {"notes": ["Among the atoms of Ti, Vzz lies along 2 different directions."]}, "run_times": {"this_property": ["r²SCAN single point with electric field gradients (18 atoms, 5×5×5 k-mesh): 39 s on 4 vCPUs (Intel Xeon)."]}}